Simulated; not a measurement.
{"property": "the formation energy and dipole of a step, from a vicinal face", "crystal": "bcc Mo", "terrace": "(211)", "step": "the step along [-111]", "vicinal_face": "(734)", "PBEsol_sizes_ang": {"terraces' width": 15.48, "step's period": 2.71, "step's height": 1.28}, "series": ["The step along [-111] on Mo(211), by the terraces' width", "The step along [-111] between (211) terraces, on the (734) faces of bcc crystals, by the crystal"], "method": "Plane-wave PAW DFT in VASP 6.6.1, in r²SCAN+rVV10, PBEsol, RPBE and LDA, with the dataset Mo_pv (made for PBE), a cutoff of 400 eV and 0.3 eV of first-order Methfessel–Paxton smearing, from which the energies are extrapolated to none. In rVV10, b is 11.95. PBEsol relaxed the atoms, keeping their symmetry, until no force passed 0.008 eV/Å, with rough real-space projectors and 18 k-points in the whole zone. Each method's energy is a single point on that structure, stretched to the method's own bulk lattice, on 90 k-points in PBEsol and as dense a mesh in the others. Each slab's energy includes a small correction for the truncation of its Ewald sum. The runs have no spin. There is no spin–orbit, zero-point or thermal term. No reconstruction was tried, though some real faces and edges have one.", "definitions": "A vicinal face is a regular staircase of terraces and steps, each one layer high. The step's energy is the face's energy less that of its terraces, for each period or length of step, so it includes the steps' interaction at this spacing. The terraces' part is read from a straight line through the energies of relaxed flat slabs of 6 to 20 layers, whose single points have 910 k-points, at as many Mo atoms for the area projected on the terrace. That fit, and the mean that gives the terrace's work function, weight the thicker slabs more. The dipole is the fall in the work function from the flat terrace's, times the face's area for each period of step and the vacuum's permittivity, and is positive with its positive end outward. Each slab was cut from the bulk crystal with a centre of inversion, so that its two faces are alike, and no atom is held. Lengths are in Å, and atoms are listed from the outermost in. Neighbours are those within 3.25 Å as cut. An atom's move and the mean change in its distances to them are from the slab as cut. Its d centre is the mean energy of its filled d states, relative to the Fermi level.", "known_errors": "This method missed our check against 13 measured step energies, some of which are free energies at high temperature. r²SCAN+rVV10's median error was 17% (PBEsol 11%, LDA 14%, RPBE 41%), within our mark of 20%, but only 61% of clearly different pairs came in the right order, where we asked for 80%. Its eight values on Cu, Ag, Pt and Pb were all within 20%, and two on TiN(100) within 31%. On Nb(110) it was five times the measured value, whose surface probably held oxygen. Its dipoles were 28% under the measured one on Cu(111), and 76% under on Pt(111). In PBEsol tests, steps' energies on Cu(111), Cu(100), Ru(0001), Mo(110) and Ir(111) stayed within ±1.5% in slabs 16 to 24 Å thick. Al's were up to 17% higher at 18 Å than at 24 Å with a denser k-mesh and wider smearing, and their dipoles were up to 3.5 times as large, or of the other sign. From 24 to 36 Å, four of Al's then stayed within ±3%, though their dipoles still moved by 10 to 28%. One on Ir(110) varied by ±9% from 18 to 30 Å, one on Pb(100) by ±10% from 18 to 24 Å, and one on Pb(111) by ±13% from 18 to 36 Å. On wide terraces of Cu and Ag, a k-mesh 1.7 times as dense each way moved them by 1 to 3%. Relaxing in each method moved those on Cu, Ru, Mo and TiN(100) by at most 0.5%. None of 13 steps found a lower structure when shaken in a cell twice as long.", "step_energy_meV_per_period": {"r²SCAN+rVV10": 215, "PBEsol": 189, "RPBE": 180, "LDA": 192}, "step_energy_meV_per_ang": {"r²SCAN+rVV10": 78.8, "PBEsol": 69.7, "RPBE": 65.5, "LDA": 71.2}, "agreement": "The methods agree on its sign, and their range is 18% of their mean.", "changes_in_PBEsol's_energy_per_period_in_numerical_checks": {"a slab about 13 Å thick in place of 18": "+6 meV (3%)", "a k-mesh about 1.25 times as coarse each way": "+4 meV (2%)", "the two flat slabs of the nearest thicknesses in place of the line through all": "-15 meV (8%)"}, "trial_with_spin": "In r²SCAN+rVV10, on the relaxation's k-mesh and begun with 1 μB on each transition-metal atom, the thinner slab kept no moment over 0.05 μB.", "vicinal_face's_surface_energy_J_per_m2": {"r²SCAN+rVV10": 3.56, "PBEsol": 3.344, "RPBE": 2.805, "LDA": 3.443}, "vicinal_face's_work_function_eV": {"r²SCAN+rVV10": 4.23, "PBEsol": 4.22, "RPBE": 3.95, "LDA": 4.43}, "step_dipole_debye_per_period": {"r²SCAN+rVV10": -0.039, "PBEsol": -0.044, "RPBE": -0.045, "LDA": -0.045}, "change_in_PBEsol's_dipole_on_the_thinner_slab": "-0.011 debye (25%)", "in_PBEsol": {"missing_neighbours_per_period_beyond_the_terraces'": 0.0, "estimate_from_the_terrace's_energy_and_square_roots_of_neighbour_counts_meV_per_period": -33, "fall_in_the_step's_energy_by_relaxation_meV_per_period": -103, "slab": {"face": "(734)", "atoms": {"Mo": 49}, "thickness_in_the_terrace's_layers": 14.0, "cell_ang": [[2.709, 0.0, 0.0], [0.903, 15.535, 0.0], [0.0, 0.0, 29.5]], "upper_face's_atoms_that_lack_neighbours": ["Mo at 2.68 12.60 23.28; 8 neighbours; moved by -0.03 +0.00 -0.20; bonds -2.8%; d centre -2.20 eV", "Mo at 2.66 8.20 22.94; 8 neighbours; moved by -0.05 +0.01 -0.17; bonds -2.8%; d centre -2.20 eV", "Mo at 2.68 3.80 22.59; 8 neighbours; moved by -0.03 +0.02 -0.16; bonds -2.9%; d centre -2.19 eV", "Mo at 0.86 14.90 22.30; 10 neighbours; moved by -0.04 +0.00 -0.09; bonds -1.7%; d centre -2.39 eV", "Mo at 0.86 10.49 22.05; 12 neighbours; moved by -0.04 +0.00 +0.03; bonds -0.9%; d centre -2.61 eV", "Mo at 0.87 6.08 21.69; 12 neighbours; moved by -0.03 -0.01 +0.03; bonds -1.0%; d centre -2.61 eV", "Mo at 0.91 1.68 21.34; 12 neighbours; moved by +0.01 +0.00 +0.05; bonds -0.6%; d centre -2.53 eV"]}}, "terrace's_surface_energy_J_per_m2": {"r²SCAN+rVV10": 3.491, "PBEsol": 3.283, "RPBE": 2.747, "LDA": 3.381}, "terrace's_work_function_eV": {"r²SCAN+rVV10": 4.19, "PBEsol": 4.18, "RPBE": 3.92, "LDA": 4.39}, "bulk_lattices_ang": {"r²SCAN+rVV10": {"a": 3.149}, "PBEsol": {"a": 3.128}, "RPBE": {"a": 3.174}, "LDA": {"a": 3.113}}, "run_times": ["r²SCAN+rVV10 fit of a bulk lattice, in VASP (1 atoms): 108 s on 16 vCPUs (AMD EPYC).", "PBEsol fit of a bulk lattice, in VASP (1 atoms): 34 s on 16 vCPUs (AMD EPYC).", "RPBE fit of a bulk lattice, in VASP (1 atoms): 27 s on 16 vCPUs (Intel Xeon).", "LDA fit of a bulk lattice, in VASP (1 atoms): 26 s on 16 vCPUs (Intel Xeon).", "PBEsol relaxation of a slab, in VASP, 2 runs (36 to 49 atoms): 1,878 to 2,876 s each on 32 vCPUs (AMD EPYC).", "r²SCAN+rVV10 single point of a slab, in VASP, 2 runs (36 to 49 atoms): 725 to 6,701 s each on 32 vCPUs (AMD EPYC).", "PBEsol relaxation of a slab, in VASP, 15 runs (6 to 20 atoms): 292 to 5,462 s each on 16 vCPUs (AMD EPYC, Intel Xeon).", "r²SCAN+rVV10 single point of a slab, in VASP, 15 runs (6 to 20 atoms): 700 to 6,709 s each on 16 vCPUs (AMD EPYC).", "PBEsol single point of a slab, in VASP, 3 runs (36 to 49 atoms): 1,368 to 2,331 s each on 32 vCPUs (AMD EPYC, Intel Xeon).", "PBEsol single point of a slab, in VASP, 18 runs (6 to 20 atoms): 242 to 5,190 s each on 16 vCPUs (AMD EPYC).", "RPBE single point of a slab, in VASP (49 atoms): 3,131 s on 32 vCPUs (AMD EPYC).", "RPBE single point of a slab, in VASP, 16 runs (6 to 20 atoms): 222 to 4,113 s each on 16 vCPUs (AMD EPYC).", "LDA single point of a slab, in VASP (49 atoms): 2,786 s on 32 vCPUs (AMD EPYC).", "LDA single point of a slab, in VASP, 18 runs (6 to 20 atoms): 207 to 3,438 s each on 16 vCPUs (AMD EPYC, Intel Xeon)."]}